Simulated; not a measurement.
{"formula": "Co4Ni", "space_group": "Immm", "property": "orbital make-up of the electronic states", "method": {"name": "r²SCAN, with Löwdin's projections of the states", "program": "our DFT code", "known_error": "In our tests on 61 crystals, our DFT code and VASP agreed within 0.05 eV on a centre and 1 point on a share nine times in ten, but another choice of orbitals often changes a share by 10 to 60% of itself, and typically moves a centre by 0.1 eV, or by 0.3 for an early metal's d and 0.7 for a metal's p."}, "notes": ["Our DFT code projects the states on free atoms' orbitals, made orthogonal by Löwdin's method, and our own script averages over energy, so counts and shares are approximate.", "A shell's centre is the mean energy of the middle 80% of its filled states, over all its element's atoms, and its marks are the means around their 10% and 90% points. Its count includes its share of the bonds, so a formally empty shell has one too.", "Energies are from the Fermi level, and states are counted down to −12 eV. A shell may have gaps between its marks, so its centre is a mean and needn't be a level. Weight in a distant band can pull a mark far out, and the centre too.", "Densities of states are of both spins, and are converged to about 5%, except beside narrow peaks and in dips. Those at the Fermi level are averaged over about 0.1 eV, so beside a steep edge they take in its tail.", "The rest of the states lies in shells that aren't named, such as most elements' outer s, or in no orbital, as between the atoms. Most metals' empty p shells aren't projected on, so their neighbours' counts and shares take in part of that weight.", "The remaining notes are on the crystal's structure and ground state.", "r²SCAN puts the magnetic metals Cr, Fe and Co too low in energy beside many of their compounds, so one that has been made can seem unstable, most of all where that element is among its competing phases.", "r²SCAN can give a metal moments that are too large, or that the real one lacks, and can choose the wrong order."], "values": {"filled_shells": {"Co 3d": {"electrons_per_atom": 7.7, "centre_eV": -2.98, "lower_mark_eV": -5.1, "upper_mark_eV": -1.0}, "Ni 3d": {"electrons_per_atom": 8.8, "centre_eV": -2.45, "lower_mark_eV": -4.5, "upper_mark_eV": -0.9}}, "states_at_the_fermi_level_per_eV_per_atom": 0.86, "mean_states_per_eV_per_atom_in_ranges_from_the_fermi_level": {"−1.5 to 0 eV": 1.08, "−0.3 to 0 eV": 0.8, "0 to 0.3 eV": 0.92, "0 to 1.5 eV": 1.13}, "shares_at_the_fermi_level_percent": {"Co 3d": 69, "Ni 3d": 20, "the rest": 11}, "states_at_the_fermi_level_per_eV_per_atom_of_its_element": {"Co 3d": 0.75, "Ni 3d": 0.86}}, "structure": {"cell": {"a": 2.469, "b": 3.503, "c": 12.396}, "sites": [["Co", "4i", 0, 0, 0.1997], ["Co", "4i", 0, 0, 0.3988], ["Ni", "2a", 0, 0, 0]], "relaxed_in": "r²SCAN", "starting_structure": "a calculated one from the Alexandria database"}, "ground_state": {"method": "r²SCAN", "program": "our DFT code", "energy_above_hull_meV_per_atom": 28, "magnetic_order": "ferromagnetic"}, "notes_on_the_results": {"notes": ["Within 1.5 eV of the Fermi level the density of states, per eV and atom and averaged over about 0.1 eV, is highest (2.31) at the lower end of that range. Within 1.5 eV of the Fermi level it is lowest (0.54) at the upper end of that range."]}, "run_times": {"this_property": ["Our DFT code, r²SCAN single point with density of states (5 atoms, 15×15×15 k-mesh, 27×27×27 k-mesh for the density of states, spin-polarised): 2.2 min on 16 vCPUs (AMD EPYC)."]}}